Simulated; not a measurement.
{"formula": "CaAgSn", "space_group": "Imm2", "property": "plasma frequency and Fermi velocity", "method": {"name": "r²SCAN", "program": "The DFT code and BoltzTraP2 26.3.1", "known_error": "In our tests on 28 metals, its plasma frequencies missed the measured ones by 13% in the median and were mostly too high, most of all in the magnets Fe and FeSn, at 1.7 and 2.6 times the measured."}, "notes": ["BoltzTraP2 interpolated the bands from 1547 irreducible k-points. The sums over the Fermi surface are at 300 K, without spin–orbit coupling. The plasma frequency is Drude's, unscreened. All electrons are taken to have one mean free path λ, which isn't calculated. Correlations that make electrons heavier are left out."], "structure": {"cell": {"a": 4.805, "b": 22.199, "c": 8.311}, "sites": [["Ca", "2a", 0, 0, 0], ["Ca", "2b", 0, 0.5, 0.0282], ["Ca", "4d", 0, 0.1656, 0.0328], ["Ca", "4d", 0, 0.3343, 0.9948], ["Ag", "4d", 0, 0.08, 0.3469], ["Ag", "4d", 0, 0.2432, 0.6796], ["Ag", "4d", 0, 0.3966, 0.3442], ["Sn", "4d", 0, 0.0761, 0.6815], ["Sn", "4d", 0, 0.2593, 0.3476], ["Sn", "4d", 0, 0.4307, 0.6759]], "relaxed_in": "r²SCAN", "starting_structure": "a calculated one from the Alexandria database"}, "values": {"plasma_frequency_eV": 2.86, "rms_fermi_velocity_1e5_m_per_s": 5.5, "resistivity_times_mean_free_path_1e-16_ohm_m2": 37.7, "lowest_plasma_frequency_eV": 1.75, "highest_plasma_frequency_eV": 3.49, "resistivity_times_mean_free_path_along_best_axis_1e-16_ohm_m2": 26.3, "resistivity_times_mean_free_path_along_worst_axis_1e-16_ohm_m2": 83.4}, "ground_state": {"method": "r²SCAN", "program": "dft", "energy_above_hull_meV_per_atom": 0, "magnetic_order": "none"}, "notes_on_the_results": {"notes": ["The plasma frequency is 3.49 eV along a, 3.04 along c and 1.75 along b, with a root mean square of 2.86. On their own k-mesh, these sums have 0.25 states per eV and atom at the Fermi level.", "The resistivity times λ is 26.3 × 10⁻¹⁶ Ω m² along a, 33.7 along c and 83.4 along b, with a harmonic mean of 37.7."]}, "run_times": {"this_property": ["r²SCAN single point with band energies, 10 runs (18 atoms, 135 k-points): from 14 s (bands at 40 k-points) to 4.2 min (bands at 320 k-points) on 16 vCPUs, summing to 24 min.", "BoltzTraP2, band interpolation and Boltzmann transport, 5 runs (18 atoms, 7 bands): from 3 s (40 irreducible k-points) to 17 s (1,547 irreducible k-points) on 4 vCPUs (AMD EPYC), summing to 32 s.", "Together these used 6.6 vCPU-hours."]}}